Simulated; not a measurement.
{"formula": "Ta5CuS", "space_group": "F-43m", "property": "optical response and colour of a metal", "method": {"name": "r²SCAN", "program": "dft", "known_error": "In our tests on 21 metals, its reflectance near 633 nm missed the measured one by 4 percentage points in the median, but by 19 to 28 in copper, TiN and AuAl₂, and in an earlier test by 38 in VN."}, "notes": ["The spectrum is that of independent particles, without local fields or spin–orbit coupling. The free electrons' damping isn't calculated, but taken as 0.1 eV. The transitions between bands are smeared by 0.1 eV, and their lifetimes, which would smooth peaks and dips, are left out.", "A reflectance is a flat surface's at normal incidence, and the colour is that of its mirror reflection in daylight. They and ε are means over polarisations. The film is free-standing and has that mean ε, and the sunlight is AM1.5G. The sphere is far smaller than the wavelength, and a value for a range is a mean over photon energy.", "The lowest plasmon is taken as the first energy at which ε₁ rises through zero with an ε₂ under 2, or under 5 if that zero is sharp. The strongest peak of energy loss can lie far higher. Over 8 eV ε₁ often grazes zero, so the plasmon can be many eV wide, and another zero could have counted. Its energy hasn't been tested against measurement."], "values": {"unscreened_plasma_energy_of_free_electrons_eV": 1.5, "lowest_plasmon_eV": 21.47, "interband_onset_eV": null, "reflectance_percent": {"450 nm": 50, "550 nm": 49, "633 nm": 53, "650 nm": 53}, "permittivity_at_633_nm": {"ε1": 5.4, "ε2": 23}, "interband_ε2": {"0.5 eV": 78, "0.75 eV": 43, "1 eV": 35, "1.25 eV": 35, "1.5 eV": 27, "2 eV": 22, "3 eV": 18, "5 eV": 14}, "colour_CIELAB": {"L*": 76, "a*": 1, "b*": 0, "C*": 1}, "sunlight_absorbed_by_an_opaque_piece_percent": 45, "daylight_through_a_10_nm_film_percent": 21, "absorption_of_a_small_sphere_in_water_um2_per_um3": {"400 to 700 nm": 11, "700 to 1350 nm": 4.2}, "mean_interband_ε2_from_800_to_2500_nm": 39}, "structure": {"cell": {"a": 12.362}, "sites": [["Ta", "16e", 0.0812, 0.0812, 0.0812], ["Ta", "16e", 0.8615, 0.8615, 0.8615], ["Ta", "24f", 0.2849, 0, 0], ["Ta", "24g", 0.0482, 0.25, 0.25], ["Cu", "16e", 0.6473, 0.6473, 0.6473], ["S", "16e", 0.3785, 0.3785, 0.3785]], "relaxed_in": "r²SCAN", "starting_structure": "a guess, made by putting other elements into another crystal's structure, and relaxing or resizing it with learned potentials"}, "ground_state": {"method": "r²SCAN", "program": "dft", "energy_above_hull_meV_per_atom": 18, "magnetic_order": "none"}, "notes_on_the_results": {"notes": ["With the transitions between bands, the lowest plasmon lies at 21.47 eV, where the mean ε₁ rises through zero and ε₂, with the free electrons' part, is 0.41.", "The mean ε₂ of the transitions between bands is already over 1 at 0.3 eV, the lowest energy that is looked at, so no onset is given. A clear window, in which it stays under 1 just above the plasmon, is looked for only where the plasmon lies under 5 eV.", "The absorption of a small sphere of it in water has no strong, clear peak between 0.5 and 5 eV, but rises to 37 μm² per μm³ by 5 eV. The sphere's plasmon needs ε₁ near −3.5 and a small ε₂."]}, "run_times": {"this_property": ["r²SCAN single point with independent-particle optics (28 atoms, 5×5×5 k-mesh, 423 bands, k·p interpolation between the k-points): 5.0 min on 4 vCPUs (Intel Xeon)."]}}